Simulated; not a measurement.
{"formula": "RbF3", "space_group": "P2_12_12_1", "property": "electric field gradients and quadrupole couplings", "method": {"name": "r²SCAN", "program": "dft", "known_error": "In our tests on 74 crystals, 83 quadrupole couplings of various elements lay typically 10% from the measured ones, and within 25% four times in five, though small ones can be far off."}, "notes": ["The gradients are for atoms at rest. Vzz is the tensor's principal value of largest size. A coupling is the size of eQVzz/h, for the isotope's tabulated quadrupole moment Q (Stone, IAEA, INDC(NDS)-0833, 2021). A site's number counts its element's sites in the structure's order.", "The remaining notes are on the crystal's structure and ground state.", "DFT overbinds the F₃⁻ ion. In our test of the free ion, F⁻ and F₂ bind by 1.03 eV in CCSD(T), but by 1.76 in r²SCAN and 1.24 in HSE06. So a crystal that holds it can seem more stable than it is, by about that difference for each ion. In our tests on three salts of Br₃⁻ and I₃⁻, which are measured from the solid halogens, r²SCAN and HSE06 differed by under 0.1 eV, against 0.6 to 0.7 for those of F₃⁻.", "The gap of a halide in r²SCAN is typically 25 to 35% too narrow, by our tests."], "caution": "Some of these results are doubtful; see the notes after them.", "values": {"sites": {"Rb": {"Vzz_1e21_V_per_m2": 1.53, "asymmetry": 0.99, "isotope": "87Rb", "quadrupole_coupling_size_MHz": 4.92, "highest_NQR_line_MHz": 2.84}, "F1": {"Vzz_1e21_V_per_m2": 28.9, "asymmetry": 0.03}, "F2": {"Vzz_1e21_V_per_m2": 32.6, "asymmetry": 0.01}, "F3": {"Vzz_1e21_V_per_m2": 55.7, "asymmetry": 0.01}}}, "structure": {"cell": {"a": 4.354, "b": 6.979, "c": 9.505}, "sites": [["Rb", "4a", 0.0773, -0.0115, 0.1277], ["F", "4a", 0.0556, 0.5812, 0.0696], ["F", "4a", 0.0587, 0.2556, 0.804], ["F", "4a", 0.1919, 0.591, 0.6329]], "relaxed_in": "r²SCAN", "starting_structure": "a calculated one from the Materials Project"}, "ground_state": {"method": "r²SCAN", "program": "dft", "energy_above_hull_meV_per_atom": 0, "magnetic_order": "none"}, "notes_on_the_results": {"notes": ["Where the asymmetry is near 1, Vzz's sign and axis say little."]}, "run_times": {"this_property": ["r²SCAN single point with electric field gradients (16 atoms, 144 k-points): 28 s on 4 vCPUs (Intel Xeon)."]}}